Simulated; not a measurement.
{"formula": "Rb3Co2F7", "space_group": "I4/mmm", "property": "band gap", "method": {"name": "HSE06, without phonons or spin–orbit coupling", "program": "dft", "known_error": "In our tests on 44 magnetic insulators of 3d metals, HSE06 missed the measured gap, mostly an edge of absorption, by 0.7 eV on average, and was usually too wide."}, "notes": ["Whether the gap is direct is judged in the zone of the magnetic cell, which is twice as large as the crystal's primitive cell and folds its bands.", "Excitations within a partly filled d shell can absorb light far below this gap.", "The remaining notes are on the crystal's structure and ground state.", "r²SCAN+U can choose the wrong magnetic order, or give one to a crystal that really has none."], "structure": {"cell": {"a": 4.131, "c": 21.954}, "sites": [["Rb", "2a", 0, 0, 0], ["Rb", "4e", 0, 0, 0.1848], ["Co", "4e", 0, 0, 0.406], ["F", "2b", 0, 0, 0.5], ["F", "4e", 0, 0, 0.3137], ["F", "8g", 0, 0.5, 0.0937]], "relaxed_in": "r²SCAN+U (U = 2.3 eV on Co)", "starting_structure": "a calculated one from the Alexandria database"}, "values": {"band_gap_eV": 5.13, "gap_type": "direct", "least_direct_gap_eV": 5.13, "sizes_of_the_largest_moments_within_atomic_spheres_μB": {"Co": 2.64}}, "ground_state": {"method": "r²SCAN+U", "program": "dft", "energy_above_hull_meV_per_atom": 0, "band_gap_eV": 3.93, "magnetic_order": "antiferromagnetic"}, "run_times": {"this_property": ["HSE06 single point with band energies (24 atoms, 16 k-points, bands at 6 k-points, spin-polarised): 86 s on 16 vCPUs (Intel Xeon)."]}}